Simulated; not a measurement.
{"material": "amorphous Ti₀.₉Sm₀.₁O₁.₁₉N₀.₅₁ on monolayer MoS₂", "family": "amorphous insulators on monolayer channels", "design": {"channel": "MoS2", "host": "Ti", "guest": "Sm", "share": 0.1, "nitrogen": 0.3}, "what": "band alignment of amorphous Ti₀.₉Sm₀.₁O₁.₁₉N₀.₅₁ and monolayer MoS₂, as the mean of 14 stacks", "method": "A stack is periodic, with one perfect trigonal prismatic sheet of 12 formula units between the two faces of a film of the insulator. The film was melted and quenched alone by the learned potential PET-MAD, with every mass set to 25 u, and four hydrogens on each face, which extra anions balance (two H₂O in an oxide). Restraints kept it within 21 Å, the anions apart, and each hydrogen on an anion near its face. That potential, with D3's dispersion, laid the sheet on the film and set the stack's height. Then r²SCAN+rVV10 relaxed its atoms for up to about eight steps at Γ, and r²SCAN at one other k-point lined up the sheet and the film's middle by the potentials at their atoms. The insulator's edges are medians over 6 cells of the glass alone, which PET-MAD quenched and r²SCAN relaxed. They are from PBE0 with 1/ε∞ of exact exchange, in one snapshot of PET-MAD's zero-point and 300 K vibrations. The sheet is cut from the 2H crystal, as r²SCAN+rVV10 relaxes that. Its edges are the free sheet's in HSE06, each moved as spin–orbit coupling moves r²SCAN's. The code is our DFT code, but for the crystal, the spin–orbit shifts and the glass's ε∞, which are VASP's. VASP is version 6.6.1, in our patched build r9 for the channel, and our patched build r10 for the permittivity. Stacks and cells of the glass are tested by their structures, with limits of our own, and those that fail are left out of the means. A stack fails if its film flew apart in the melt, if its film is polarised, if it holds a molecule of N₂, or if it partly crystallised. A cell of the glass fails for either of the last two reasons, and also counts as partly crystallised if neighbouring cations' bond-order vectors q₆ overlap by over 0.5 on average. One with a bond between two anions is also run in r²SCAN on 2×2×2 k-points, and fails unless it has a gap of at least 0.5 eV there. Any that fail several tests are counted under only one. The method's own check against measurements was made without these tests. A film counts as polarised if its ions' formal charges, such as −2 for O, add up to a dipole of over 15 e Å, or if its potential varies by over 1 eV with depth. That potential is r²SCAN's at the atoms, less the bulk glass's, averaged over each of six layers 3 Å deep, and without the part that the two surfaces share in the median of this design's films. In 1 of the 6 cells of the glass that count, the relaxation stopped with a force of over 0.1 eV/Å left. The largest is 0.12 eV/Å. PET-MAD gives forces in two ways, as the gradient of its energy and by a quicker direct prediction, which needn't agree with it. The glass alone was quenched with the gradient. The stacks, and the glasses in the method's own check against measurements, were quenched with the direct forces. In 1 of the 14 stacks that count, the film has a bond between two anions. The optical permittivity is from r²SCAN in VASP.", "check_against_measurements": {"summary": "This method failed its check, against 20 barriers for holes by photoemission on MoS₂ and WS₂ of one or more layers. A change of insulator was 1.31 eV off (root mean square), where 0.5 was allowed and predicting no change gives 1.28. The values were 1.0 eV off, and the worst, one each of TiO₂ and ZnO, 2.5 eV. Three changes of channel on silica were 0.95 eV off, against 0.57. Six conduction edges by internal photoemission were from 0.4 eV too low to 1.4 eV too high. These figures are from before hydrogen was tethered to the anions in the melt. The channel's gap, which the barrier for electrons subtracts, is unchecked, as are the density, the permittivity and the bonds.", "properties": {}}, "known_limit": "Where our DFT code holds a lanthanide's 4f shell in the core, it uses pslibrary's PAW files with an added f projector. That projector was set by agreement with VASP, so a repeat in VASP isn't wholly independent.", "caveats": ["A stack has a gap if r²SCAN gives it over 0.3 eV at its one k-point. The others are averaged in, and the mean is unsound if they are the majority.", "The learned potential treated Sm as Y. DFT has Sm with its 4f shell in the core, so the edges leave out any 4f levels.", "By our own rule, a cell is partly crystallised if its cations' strongest Bragg peak is over half a perfect crystal's. Glassy ones have 0.15 to 0.4 of it, and some lie between.", "The hybrid's gaps of these glasses can miss those of real films by about 2 eV either way. Silica's is 9.9 eV against a measured 8.9 (Afanas'ev and Stesmans, 2000).", "The quick quench leaves defects in some films, such as molecules of water, or silicon with under four anions."], "caution": "Some of these results are doubtful; see the notes after them.", "against_photoemission": "This very pair wasn't compared. In the check's TiO₂ on monolayer MoS₂, the barrier for holes is within 0.1 eV of one group's measured value. In the check's TiO₂ on multilayer MoS₂, the barrier for holes is 2.49 eV above one group's measured value. Those two groups' measurements conflict by about 2.5 eV, once the calculated change with thickness is allowed for. Nitrogen moves the valence edge, and this design may miss by another amount.", "percent_of_stacks_with_a_gap": 92.857, "channel_gap_ev": 2.088, "values": {"electron_barrier_ev": 0.502, "hole_barrier_ev": 0.637, "insulator_gap_ev": 3.228, "density_g_cm3": 4.053, "optical_permittivity": 5.951}, "standard_errors_of_sampling": {"electron_barrier_ev": 0.066, "hole_barrier_ev": 0.07, "insulator_gap_ev": 0.073, "density_g_cm3": 0.064, "optical_permittivity": 0.138}, "standard_deviation_between_stacks_ev": 0.193, "with_the_glass_edges_from": {"r2scan": {"electron_barrier_ev": 0.076, "hole_barrier_ev": 0.304}, "hse06": {"electron_barrier_ev": 0.544, "hole_barrier_ev": 0.743}, "dielectric_dependent_pbe0_at_rest": {"electron_barrier_ev": 0.595, "hole_barrier_ev": 0.775}}, "tests_of_the_structures": {"stacks": {"calculated": 16, "passed": 14, "polarised": 2}, "cells_of_the_glass": {"calculated": 6, "passed": 6}}, "estimate_for_four_sheets": {"how": "No such stack was calculated. Four free sheets' edges are placed by the potentials at their outermost sheet's atoms, in the monolayer's line-up. They are from a 6×6 k-mesh, which can widen the gap by about 0.1 eV.", "electron_barrier_ev": 0.51, "hole_barrier_ev": 1.177, "channel_gap_ev": 1.541}, "definitions": "The barrier for holes is the channel's valence edge less the insulator's, and that for electrons is the insulator's conduction edge less the channel's. By our own rule, the glass's valence edge passes over one filled level for every 20 anions, which in oxides usually puts it 0.2 to 0.7 eV under the highest, and with nitrogen can put it further. Its conduction edge passes over up to as many empty levels that are spread over fewer than ten atoms.", "notes_on_the_results": {"caveats": ["The barriers rest on the dipoles of the film's faces, which the potential and the assumed amount of hydrogen set, and the standard errors leave that out. The potential feels no long-range field, and nothing keeps a film unpolarised. So a stack's barriers are for the film's middle, between faces whose own can differ by up to 1 eV in the stacks that count. An insulator that is grown on a sheet may meet it quite differently, and its screening of the sheet's gap isn't included."]}, "run_times": ["r²SCAN and HSE06 on the channel in our DFT code, 2 runs (3 to 12 atoms): 8 to 30 s each on 16 vCPUs (AMD EPYC, Intel Xeon).", "melt and quench of the film with PET-MAD, 16 runs (122 atoms): 1,576 to 4,232 s each on 4 vCPUs (AMD EPYC).", "relaxation of the sheet on the film with PET-MAD and D3, 16 runs (158 atoms): 434 to 843 s each on 4 vCPUs (AMD EPYC).", "r²SCAN+rVV10 relaxation of the stack in our DFT code, 16 runs (158 atoms): 72 to 212 s each on 16 vCPUs (AMD EPYC, Intel Xeon).", "melt, quench and vibrations of the glass with PET-MAD, on its energy's gradient, 6 runs (105 atoms): 2,290 to 3,700 s each on 4 vCPUs (AMD EPYC, Intel Xeon).", "r²SCAN relaxation of the glass in our DFT code, 6 runs (105 atoms): 213 to 649 s each on 16 vCPUs (AMD EPYC, Intel Xeon).", "levels of the glass in our DFT code, once with HSE06 and twice with dielectric-dependent PBE0, 6 runs (105 atoms): 326 to 633 s each on 16 vCPUs (AMD EPYC, Intel Xeon)."]}